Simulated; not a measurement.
{"film": "organosilicate glass (SiCOH) with one methyl group to three Si", "guest": "Li", "charge": "+1", "method": "Plane-wave PAW DFT in our DFT code, at Γ, in fixed periodic cells with one added atom of the guest. Many starts were proposed by a learned potential, and r²SCAN found every structure here, with a cutoff of 330 eV, coarse grids and a held total spin. Energies are single points at those structures, with a free spin and the program's search for lower electronic states, in r²SCAN, r²SCAN+rVV10 and PBEsol at 570 eV, and in HSE06 and DD-PBE0 at 510 eV. (The cutoffs are smooth, and the program's warnings quote their upper ends, 10% higher.) Another method may prefer another site, spin or path than r²SCAN's. DD-PBE0 is PBE0 with 1/ε∞ of exact exchange, here 0.48. A full shell with a wide gap was tested for a magnetic state only in r²SCAN. There is no spin–orbit coupling, and no thermal or zero-point term. A cell's highest filled and lowest empty Kohn–Sham levels are given where they lie at the guest, shifted for its images, which can put them outside the gap.", "cells": "The film is modelled by 5 periodic cells, with no surface, which were chosen from 12 for a low energy and a wide gap. Each was built from chosen groups, with no dangling bond, by Wooten, Winer and Weaire's bond switching on our own rough springs, at a chosen 1.72 g/cm³, so its chemistry is assumed, and a deposited film has more defects. The learned potential PET-MAD-S 1.6 then relaxed each, with or without a brief anneal, and kept whichever of 60 or more local disturbances lowered it, and r²SCAN+rVV10 relaxed it to zero stress. This record uses 3 of them.", "check_against_measurements": "This film and charge haven't been checked. In the method's main check, which it missed, singly charged ions' barriers in SiO₂ and As₂Se₃ were about a quarter too low. Six looser comparisons were from 56% too low to 31% too high, and four disputed or doubtful measurements were missed by factors of 2 to 9.", "known_errors": "Cells' barriers scatter by a median 21% of their mean. A missed chain leaves a barrier too high, and a missed site too low. Searched twice as hard from another seed, 11 barriers under 2.8 eV moved by a mean of 7% (37% at worst). Higher ones are usually too high: 11 moved by a mean of 12% (39% at worst), mostly downwards. The RPA, at r²SCAN's structures, differed from 113 full shells' barriers by a mean of 4%, and VASP's r²SCAN from 14 barriers by 1%. In cells four times as large, 9 barriers at charge +1 moved by a mean of 1.4%, and 3 other saddles weren't found again. Real films have rarer and deeper traps, and other defects, than a few small cells do.", "film_alone": {"atoms_in_a_cell": {"Si": 30, "C": 10, "O": 55, "H": 30}, "density_g_per_cm3": 1.79, "r²SCAN_permittivity_at_Γ_as_a_median_of_three_cells": {"static": 3.27, "optical": 2.07}, "gap_at_Γ_eV": {"r²SCAN": 6.36, "r²SCAN+rVV10": 6.22, "PBEsol": 5.68, "HSE06": 7.25, "DD-PBE0": 10.12}}, "definitions": "A cell's barrier is the highest top on the lowest chain of hops found that takes the guest from its lowest site to a site at least 10 Å away, and counts from the lowest site. The search, in r²SCAN, pulled the guest from the low sites in many directions, ran elastic bands between some of them, converged the saddles that mattered, and relaxed to both sides of each. The other methods were run only at the first site and r²SCAN's one or two highest tops, so they can miss their own highest. It's that atom's own barrier, with no field and no other defect. The charge is the whole cell's, and the barrier has no correction for its images. The film's strain energy is that of its atoms as they stand, with the guest taken away, over the untouched film. Its lasting change compares the last site with the first, each emptied and relaxed. Two of the film's atoms count as bonded up to 0.33 Å over their covalent radii's sum, unless both are Si, Ge, B or P and they share two or more N, O or C neighbours. A bond is listed as broken or made only if their distance also changes by over 0.5 Å, and a metal's contacts with metals, Si or Ge aren't listed.", "this_charge's_mean_energy_over_the_stablest_at_mid-gap_eV": {"r²SCAN": 0.0, "HSE06": 0.0}, "mean_barrier_eV": {"r²SCAN": 0.74, "r²SCAN+rVV10": 0.74, "PBEsol": 0.72, "HSE06": 0.76, "DD-PBE0": 0.81}, "methods_spread_percent_of_r²SCAN's": 12, "methods_agree_on_the_cells'_order": true, "rates": {"about": "log₁₀ of the rate a second of such a move, from each method's mean barrier, with an assumed prefactor of 10¹³ a second, no field, and the film and the charge unchanged. An error of 0.2 eV is 1.5 powers of ten at 400 °C.", "100 °C": {"r²SCAN": 3.0, "r²SCAN+rVV10": 3.0, "PBEsol": 3.3, "HSE06": 2.7, "DD-PBE0": 2.1, "r²SCAN's_slowest_and_fastest_cells": [0.7, 4.9]}, "400 °C": {"r²SCAN": 7.5, "r²SCAN+rVV10": 7.5, "PBEsol": 7.6, "HSE06": 7.3, "DD-PBE0": 6.9, "r²SCAN's_slowest_and_fastest_cells": [6.2, 8.5]}}, "by_cell": {"cell 1": {"search": "146 pulls and 12 bands met 37 sites and 10 converged saddles, in 4,371 force calls, of which the last 3,617 gained little or nothing.", "barrier_eV": {"r²SCAN": 0.6, "r²SCAN+rVV10": 0.6, "PBEsol": 0.58, "HSE06": 0.61, "DD-PBE0": 0.71, "RPA on r²SCAN's orbitals, at Γ only, with a screening cutoff of 400 eV": 0.64}, "r²SCAN": {"lowest_site": {"film's_bonds_changed": "none", "neighbours_Å": "O 1.91, O 1.92, O 2.03, O 2.04", "guest's_Bader_charge_e": 0.91, "cell's_moment_μB": 0, "film's_strain_energy_eV": 0.58, "atoms_within_3.6_Å_of_the_guest_xyz": "O 1.60 -0.86 0.58; O -1.27 0.97 -1.05; O -0.44 -1.33 -1.48; O 1.38 1.50 0.04; Si -1.24 -0.15 -2.26; Si 2.50 0.49 0.64; Si 1.83 -2.48 0.74; Si -1.63 2.60 -1.06; O 0.64 -3.19 -0.08; Si 1.04 3.10 0.16; Si -0.38 -2.98 -1.34; O -0.21 3.37 -0.83; O -0.45 0.41 -3.52"}, "highest_top": {"distance_from_the_lowest_site_Å": 7.9, "film's_bonds_changed_since_then": "none", "neighbours_Å": "O 2.06, O 2.07", "guest's_Bader_charge_e": 0.94, "cell's_moment_μB": 0, "film's_strain_energy_eV": 0.54, "atoms_within_3.6_Å_of_the_guest_xyz": "O -0.27 0.87 -1.85; O 1.91 -0.72 0.32; H -1.66 -2.07 0.14; O 1.98 1.81 0.36; Si 2.70 0.57 -0.39; H -2.53 -0.81 1.09; Si 0.95 0.06 -2.73; O 0.72 -1.54 -2.52; O 2.32 0.50 -1.95; C -2.60 -1.80 0.63; Si -0.58 2.49 -2.25; Si 2.55 -2.14 0.85; O 1.38 -3.23 0.69"}, "hops": [{"top_eV": 0.55, "neighbours_at_the_top_Å": "O 1.92, O 2.24, O 2.24, O 2.44", "next_site_eV": 0.19, "neighbours_there_Å": "O 1.97, O 2.01, O 2.07", "guest_moves_Å": 4.6, "film's_largest_move_Å": 0.5, "lesser_sites_passed": 2}, {"top_eV": 0.41, "neighbours_at_the_top_Å": "O 1.98, O 2.04", "next_site_eV": 0.25, "neighbours_there_Å": "O 2.02, O 2.02, O 2.03", "guest_moves_Å": 2.9, "film's_largest_move_Å": 0.5}, {"top_eV": 0.6, "neighbours_at_the_top_Å": "O 2.06, O 2.07", "next_site_eV": 0.12, "neighbours_there_Å": "O 1.90, O 1.95, O 2.00, O 2.04", "guest_moves_Å": 5.5, "film's_largest_move_Å": 0.5, "lesser_sites_passed": 1}], "film's_bonds_changed_at_the_end": "none", "lasting_change_in_the_film_eV": 0.0}}, "cell 2": {"search": "179 pulls and 9 bands met 47 sites and 16 converged saddles, in 5,788 force calls, of which the last 3,731 gained little or nothing.", "barrier_eV": {"r²SCAN": 0.91, "r²SCAN+rVV10": 0.91, "PBEsol": 0.9, "HSE06": 0.93, "DD-PBE0": 0.95}, "r²SCAN": {"lowest_site": {"film's_bonds_changed": "none", "neighbours_Å": "O 2.00, O 2.07, O 2.09, O 2.14", "guest's_Bader_charge_e": 0.92, "cell's_moment_μB": 0, "film's_strain_energy_eV": 0.74, "atoms_within_3.6_Å_of_the_guest_xyz": "O 1.17 -1.59 -0.32; O -1.59 -0.95 0.94; O 1.57 0.67 -1.20; O -1.38 -0.53 -1.54; O 0.32 1.21 2.34; Si 2.42 -0.73 -0.96; Si -2.54 -0.88 -0.42; Si -1.13 -1.99 2.15; Si 1.21 1.64 -2.49; Si 0.84 -3.12 0.16; Si -0.98 -0.33 -3.12; O -0.12 1.04 -3.18; O 0.03 -2.97 1.55; O -1.32 2.87 1.18; O -0.45 -1.09 3.32; Si -0.10 2.79 2.21; O -3.56 0.38 -0.35"}, "highest_top": {"distance_from_the_lowest_site_Å": 4.0, "film's_bonds_changed_since_then": "none", "neighbours_Å": "O 1.94, O 2.00, H 2.17, O 2.24, O 2.33, Si 2.38", "guest's_Bader_charge_e": 0.91, "cell's_moment_μB": 0, "film's_strain_energy_eV": 0.8, "atoms_within_3.6_Å_of_the_guest_xyz": "O 0.35 1.44 -1.25; O 0.89 1.31 1.22; H -0.18 -1.36 1.68; O -0.49 -1.90 -1.08; O -2.21 -0.01 -0.74; C -1.26 -1.26 1.52; Si -1.84 -1.50 -0.22; Si 1.41 2.05 -0.15; H -1.57 -0.29 1.90; O 2.76 1.36 -0.57; Si 0.08 1.57 -2.88; H -1.70 -2.00 2.17; Si 0.68 1.94 2.74; Si -2.66 0.94 -2.00; O -1.42 1.02 -3.06"}, "hops": [{"top_eV": 0.36, "neighbours_at_the_top_Å": "O 2.05, O 2.18, O 2.43, O 2.50", "next_site_eV": 0.05, "neighbours_there_Å": "O 2.06, O 2.06, O 2.24, O 2.33", "guest_moves_Å": 3.7, "film's_largest_move_Å": 1.6}, {"top_eV": 0.33, "top_is": "a site with next to no barrier beside it", "neighbours_at_the_top_Å": "O 1.94, O 2.18, O 2.28, O 2.35", "next_site_eV": 0.06, "neighbours_there_Å": "O 2.05, O 2.11, O 2.11, O 2.31", "guest_moves_Å": 3.4, "film's_largest_move_Å": 1.5, "lesser_sites_passed": 2}, {"top_eV": 0.91, "neighbours_at_the_top_Å": "O 1.94, O 2.00, H 2.17, O 2.24, O 2.33, Si 2.38", "next_site_eV": 0.41, "neighbours_there_Å": "O 2.04, O 2.13, O 2.15, O 2.19", "guest_moves_Å": 4.6, "film's_largest_move_Å": 1.4}, {"top_eV": 0.9, "neighbours_at_the_top_Å": "O 2.05, O 2.08", "next_site_eV": 0.25, "neighbours_there_Å": "O 1.97, O 2.05, O 2.11, O 2.16", "guest_moves_Å": 5.7, "film's_largest_move_Å": 0.4, "lesser_sites_passed": 1}], "film's_bonds_changed_at_the_end": "none", "lasting_change_in_the_film_eV": 0.0}}, "cell 3": {"search": "160 pulls and 9 bands met 59 sites and 27 converged saddles, in 7,373 force calls, of which the last 3,660 gained little or nothing.", "barrier_eV": {"r²SCAN": 0.72, "r²SCAN+rVV10": 0.71, "PBEsol": 0.69, "HSE06": 0.74, "DD-PBE0": 0.77}, "r²SCAN": {"lowest_site": {"film's_bonds_changed": "none", "neighbours_Å": "O 1.98, O 2.08, O 2.13, O 2.16", "guest's_Bader_charge_e": 0.92, "cell's_moment_μB": 0, "film's_strain_energy_eV": 0.56, "atoms_within_3.6_Å_of_the_guest_xyz": "O 0.68 -1.52 1.08; O 1.98 -0.28 -0.60; O -1.72 0.19 -1.25; O -1.70 0.44 1.25; H 0.37 -1.98 -1.81; Si 2.23 -1.48 0.53; Si -2.68 0.73 -0.04; Si -1.91 -1.17 -2.21; C -0.24 -1.77 -2.69; Si -0.05 -2.34 2.29; H -0.06 3.15 -1.11; Si -2.12 -0.26 2.69; O -0.89 -1.21 3.09; H 0.31 -1.07 -3.32; Si 3.27 0.40 -1.40"}, "highest_top": {"distance_from_the_lowest_site_Å": 8.2, "film's_bonds_changed_since_then": "none", "neighbours_Å": "O 1.96, H 2.18, O 2.27", "guest's_Bader_charge_e": 0.94, "cell's_moment_μB": 0, "film's_strain_energy_eV": 0.49, "atoms_within_3.6_Å_of_the_guest_xyz": "O 1.20 -1.25 -0.93; H -1.89 1.09 -0.11; H -0.67 1.59 -1.36; O 2.01 0.04 1.06; C -1.51 1.90 -0.74; Si 2.26 -1.43 0.34; O 0.06 -0.36 2.71; Si 1.46 0.45 2.54; Si 1.24 -1.33 -2.59; H -2.01 -0.34 -2.44; O -2.05 -2.46 -0.01; O 0.95 0.21 -3.06; O 1.69 -2.54 1.36; O 1.13 2.02 2.48; H -2.33 2.10 -1.44; Si -1.05 3.41 0.26"}, "hops": [{"top_eV": 0.66, "neighbours_at_the_top_Å": "O 2.02, O 2.05", "next_site_eV": 0.58, "neighbours_there_Å": "O 2.00, O 2.13, H 2.18, O 2.34", "guest_moves_Å": 4.3, "film's_largest_move_Å": 0.8, "lesser_sites_passed": 1}, {"top_eV": 0.68, "neighbours_at_the_top_Å": "O 1.94, H 2.12, O 2.50", "next_site_eV": 0.15, "neighbours_there_Å": "O 2.03, O 2.11, O 2.23, O 2.24", "guest_moves_Å": 2.9, "film's_largest_move_Å": 2.7, "lesser_sites_passed": 1}, {"top_eV": 0.71, "neighbours_at_the_top_Å": "O 1.95, O 2.11, O 2.46", "next_site_eV": 0.12, "neighbours_there_Å": "O 2.02, O 2.05, O 2.07", "guest_moves_Å": 4.1, "film's_largest_move_Å": 1.9, "lesser_sites_passed": 1}, {"top_eV": 0.72, "neighbours_at_the_top_Å": "O 1.96, H 2.18, O 2.27", "next_site_eV": 0.24, "neighbours_there_Å": "O 2.11, O 2.13, O 2.33, O 2.35", "guest_moves_Å": 4.6, "film's_largest_move_Å": 1.9, "lesser_sites_passed": 1}, {"top_eV": 0.36, "top_is": "the highest point of a pull or a band, as no saddle converged", "neighbours_at_the_top_Å": "O 2.06, O 2.08, O 2.53", "next_site_eV": 0.23, "neighbours_there_Å": "O 2.01, O 2.06, O 2.06", "guest_moves_Å": 1.7, "film's_largest_move_Å": 0.6}, {"top_eV": 0.32, "neighbours_at_the_top_Å": "O 2.08, O 2.20", "next_site_eV": 0.18, "neighbours_there_Å": "O 2.08, O 2.10, O 2.12, O 2.18", "guest_moves_Å": 2.2, "film's_largest_move_Å": 0.4}], "film's_bonds_changed_at_the_end": "none", "lasting_change_in_the_film_eV": 0.0}}}, "run_times": ["further relaxations at one charge, in r²SCAN at the searches' cutoff, in our DFT code, 3 runs (126 atoms): 622 to 858 s each on 8 vCPUs (AMD EPYC).", "a stretch of the search for hops, in r²SCAN at the searches' cutoff, in our DFT code, 7 runs (126 atoms): 1,942 to 7,393 s each on 8 vCPUs (AMD EPYC, Intel Xeon).", "single points in r²SCAN, with the search for lower states, in our DFT code, 8 runs (125 to 126 atoms): 105 to 394 s each on 8 vCPUs (AMD EPYC, Intel Xeon).", "single points in r²SCAN, then r²SCAN+rVV10, then PBEsol, with the search for lower states, in our DFT code, 9 runs (126 atoms): 82 to 222 s each on 8 vCPUs (AMD EPYC, Intel Xeon).", "single points in HSE06, then DD-PBE0, with the search for lower states, in our DFT code, 9 runs (126 atoms): 13 to 25 s each on one H200.", "relaxations of the film with the guest taken out, in r²SCAN at the searches' cutoff, in our DFT code, 3 runs (125 atoms): 119 to 239 s each on 4 vCPUs (AMD EPYC).", "single point with r²SCAN, then the RPA, in our DFT code, 3 runs (126 atoms): 49 to 55 s each on one H200.", "bands that could complete a lower chain, in r²SCAN at the searches' cutoff, in our DFT code (126 atoms): 31 s on one H100."]}